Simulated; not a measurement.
{"material": "amorphous P₂Zr₂O₉ on Si", "family": "amorphous insulators on silicon, germanium and other cubic channels", "design": {"channel": "Si", "host": "P", "guest": "Zr", "share": 0.5, "nitrogen": 0}, "what": "one periodic stack of amorphous P₂Zr₂O₉ and Si(001), with two interfaces", "formula": "Zr18O97P18Si88", "method": "A stack is periodic, with two abrupt interfaces on Si(001), and has no native oxide, interlayer, hydrogen or fixed charge. The insulator has just enough extra anions to take the electrons of the faces' cut bonds. The insulator was melted and quenched between the faces by the learned potential PET-MAD, with every mass set to 25 u, under restraints that keep the channel whole, its back bonds free of anions, the anions apart and the film unpolarised. Then r²SCAN relaxed it for up to about eight steps at one k-point, with the channel's inner planes held, and lined up the two sides by the potentials at their atoms. The insulator's edges are medians over 6 cells of the glass alone, which PET-MAD quenched and r²SCAN relaxed. They are from PBE0 with 1/ε∞ of exact exchange, in one snapshot of PET-MAD's zero-point and 300 K vibrations. The channel's edges are HSE06's at r²SCAN's lattice, with the valence edge raised as spin–orbit coupling raises r²SCAN's. The code is our DFT code, but for the channel's lattice and spin–orbit shift and the glass's ε∞, which are VASP's.", "check_against_measurements": {"summary": "This method failed its check, against internal photoemission from one group on 12 channels and photoemission from seven groups on silicon. Between channels, a change in the insulator's conduction edge over the channel's valence edge was 0.68 eV off (root mean square), where 0.5 was allowed and predicting no change gives 0.70. A change of insulator was 0.69 eV off for electrons, against 0.64, and 0.87 for holes, against 0.92. Without silica, both were about twice as far off as predicting no change. Against internal photoemission, the conduction edges of insulators other than silica lay 0.5 eV too low on silicon, on average, and 0.5 eV too high on germanium. Barriers for holes were 0.7 eV too high on average, and Al₂O₃'s and HfO₂'s on silicon 0.9 to 2.3 eV too high. Nine of the alloy channels weren't compared, SiGe among them. The channel's gap, which the barrier for electrons subtracts, is unchecked, as are the density, the permittivity and the bonds.", "properties": {}}, "caveats": ["The potential feels no long-range field, and it sets where the ions near the interface end up, and so the interface's dipole. Melting eight pairs again in r²SCAN moved their mean barriers by up to 0.7 eV, and the standard errors leave that out.", "A stack has a gap if r²SCAN gives it over 0.3 eV at its one k-point. The others are averaged in, and the mean is unsound if they are the majority.", "By our own rule, a cell is partly crystallised if its cations' strongest Bragg peak is over half a perfect crystal's. Glassy ones have 0.15 to 0.4 of it, and some lie between.", "The hybrid's gaps of these glasses can miss those of real films by about 2 eV either way. Silica's is 9.9 eV against a measured 8.9 (Afanas'ev and Stesmans, 2000)."], "against_photoemission": "This very pair wasn't compared. In the check's ZrO₂ on Si, the insulator's conduction edge over the channel's valence edge is 0.57 eV below the median of 3 series of measurements (whose values span 1.0 eV), and the barrier for holes is 0.30 eV above the median of 3 series of measurements (whose values span 0.6 eV). This design may miss by another amount.", "this_stack": {"electron_barrier_ev": 2.634, "hole_barrier_ev": 3.862, "r2scan_gap_at_one_k_point_ev": 0.24}, "mean_of_all_stacks": {"electron_barrier_ev": 2.319, "hole_barrier_ev": 4.177, "percent_with_a_gap": 80.0}, "partly_crystallised": false, "strongest_bragg_peak_of_the_cations": 0.171, "mean_atom_of_the_channel_faces": {"bonds_to_insulator_anions": 2.062, "bonds_to_insulator_cations": 0.0, "bonds_along_the_face": 0.0, "share_with_under_four_bonds": 0.0}, "largest_force_left_ev_angstrom": 0.094, "quench_ps": 13.8, "structure_from_learned_potential": {"lattice_angstrom": [[10.88, 0.0, 0.0], [0.0, 10.88, 0.0], [0.0, 0.0, 31.873]], "sites_fractional": [["Si", 0.0299, 0.0256, 0.4274], ["Si", 0.2347, 0.2314, 0.4227], ["Si", 0.0204, 0.5195, 0.425], ["Si", 0.2311, 0.7295, 0.4227], ["Si", 0.5028, 0.0216, 0.4271], ["Si", 0.7181, 0.222, 0.4327], ["Si", 0.5177, 0.5181, 0.4265], ["Si", 0.7264, 0.7225, 0.4283], ["Si", 0.1239, 0.3752, 0.3832], ["Si", 0.3735, 0.125, 0.3806], ["Si", 0.1256, 0.8785, 0.3834], ["Si", 0.3766, 0.6225, 0.3831], ["Si", 0.625, 0.37, 0.3866], ["Si", 0.8708, 0.1242, 0.3886], ["Si", 0.6195, 0.8728, 0.388], ["Si", 0.871, 0.6225, 0.3843], ["Si", 0.9944, 0.2484, 0.3428], ["Si", 0.2502, 0.9978, 0.3399], ["Si", 0.9968, 0.7507, 0.3421], ["Si", 0.2506, 0.498, 0.3409], ["Si", 0.5008, 0.2526, 0.3411], ["Si", 0.7491, 0.9972, 0.3441], ["Si", 0.4995, 0.7519, 0.3419], ["Si", 0.7487, 0.4952, 0.3422], ["Si", 0.125, 0.125, 0.2987], ["Si", 0.375, 0.375, 0.2987], ["Si", 0.125, 0.625, 0.2987], ["Si", 0.375, 0.875, 0.2987], ["Si", 0.625, 0.125, 0.2987], ["Si", 0.875, 0.375, 0.2987], ["Si", 0.625, 0.625, 0.2987], ["Si", 0.875, 0.875, 0.2987], ["Si", 0.0, 0.0, 0.256], ["Si", 0.25, 0.25, 0.256], ["Si", 0.0, 0.5, 0.256], ["Si", 0.25, 0.75, 0.256], ["Si", 0.5, 0.0, 0.256], ["Si", 0.75, 0.25, 0.256], ["Si", 0.5, 0.5, 0.256], ["Si", 0.75, 0.75, 0.256], ["Si", 0.125, 0.375, 0.2133], ["Si", 0.375, 0.125, 0.2133], ["Si", 0.125, 0.875, 0.2133], ["Si", 0.375, 0.625, 0.2133], ["Si", 0.625, 0.375, 0.2133], ["Si", 0.875, 0.125, 0.2133], ["Si", 0.625, 0.875, 0.2133], ["Si", 0.875, 0.625, 0.2133], ["Si", 0.0, 0.25, 0.1707], ["Si", 0.25, 0.0, 0.1707], ["Si", 0.0, 0.75, 0.1707], ["Si", 0.25, 0.5, 0.1707], ["Si", 0.5, 0.25, 0.1707], ["Si", 0.75, 0.0, 0.1707], ["Si", 0.5, 0.75, 0.1707], ["Si", 0.75, 0.5, 0.1707], ["Si", 0.125, 0.125, 0.128], ["Si", 0.375, 0.375, 0.128], ["Si", 0.125, 0.625, 0.128], ["Si", 0.375, 0.875, 0.128], ["Si", 0.625, 0.125, 0.128], ["Si", 0.875, 0.375, 0.128], ["Si", 0.625, 0.625, 0.128], ["Si", 0.875, 0.875, 0.128], ["Si", 0.9985, 0.0001, 0.0844], ["Si", 0.2542, 0.2477, 0.0846], ["Si", 0.9981, 0.4972, 0.0862], ["Si", 0.2533, 0.7519, 0.0847], ["Si", 0.5015, 0.9956, 0.0835], ["Si", 0.7542, 0.2483, 0.0844], ["Si", 0.5048, 0.496, 0.0836], ["Si", 0.7485, 0.751, 0.085], ["Si", 0.1238, 0.3722, 0.0446], ["Si", 0.3794, 0.1242, 0.0394], ["Si", 0.1226, 0.8733, 0.042], ["Si", 0.3839, 0.6299, 0.043], ["Si", 0.6357, 0.3714, 0.0394], ["Si", 0.8791, 0.1274, 0.0402], ["Si", 0.6219, 0.8661, 0.0404], ["Si", 0.8713, 0.62, 0.044], ["Si", 0.0261, 0.2378, 0.9958], ["Si", 0.2243, 0.0221, 0.0004], ["Si", 0.0172, 0.719, 0.0024], ["Si", 0.2328, 0.5167, 0.0052], ["Si", 0.5333, 0.2236, 0.9973], ["Si", 0.7376, 0.0108, 0.9994], ["Si", 0.5113, 0.6968, 0.9808], ["Si", 0.7409, 0.5158, 0.995], ["O", 0.9783, 0.465, 0.4696], ["O", 0.9236, 0.0434, 0.7862], ["O", 0.2368, 0.4745, 0.4911], ["Zr", 0.4378, 0.738, 0.7458], ["O", 0.5168, 0.9426, 0.742], ["O", 0.05, 0.3002, 0.6202], ["O", 0.3102, 0.8825, 0.6989], ["O", 0.0831, 0.2551, 0.7617], ["Zr", 0.2711, 0.5845, 0.9133], ["O", 0.1473, 0.5647, 0.6487], ["O", 0.5022, 0.2673, 0.9483], ["O", 0.475, 0.6887, 0.6846], ["P", 0.5148, 0.1734, 0.9088], ["O", 0.6296, 0.1116, 0.9883], ["Zr", 0.208, 0.6385, 0.8016], ["O", 0.1325, 0.1308, 0.4386], ["O", 0.8473, 0.9835, 0.6256], ["O", 0.5186, 0.7725, 0.805], ["O", 0.5525, 0.0215, 0.5706], ["O", 0.157, 0.4537, 0.794], ["O", 0.5184, 0.0538, 0.6507], ["O", 0.1301, 0.9544, 0.6551], ["O", 0.4691, 0.8151, 0.5163], ["O", 0.3294, 0.5862, 0.753], ["O", 0.7386, 0.1537, 0.7336], ["Zr", 0.8359, 0.3405, 0.5314], ["O", 0.1279, 0.6209, 0.9914], ["Zr", 0.613, 0.8218, 0.5591], ["O", 0.2669, 0.1858, 0.8811], ["O", 0.6573, 0.3749, 0.7271], ["O", 0.3433, 0.999, 0.6073], ["P", 0.4682, 0.3946, 0.8514], ["O", 0.4184, 0.3748, 0.8069], ["O", 0.6133, 0.5879, 0.9843], ["O", 0.8645, 0.3133, 0.6944], ["O", 0.0516, 0.9593, 0.9211], ["O", 0.5552, 0.576, 0.7631], ["O", 0.8161, 0.4884, 0.9527], ["Zr", 0.0061, 0.4371, 0.6611], ["P", 0.5907, 0.8011, 0.9028], ["O", 0.5943, 0.4563, 0.8457], ["P", 0.1868, 0.9533, 0.6987], ["O", 0.4898, 0.2643, 0.8695], ["O", 0.2939, 0.7821, 0.4668], ["P", 0.1785, 0.9041, 0.9197], ["O", 0.232, 0.9544, 0.8752], ["O", 0.2845, 0.4604, 0.9626], ["O", 0.8024, 0.6638, 0.8121], ["Zr", 0.9269, 0.8325, 0.5079], ["O", 0.7289, 0.9512, 0.8027], ["P", 0.2258, 0.6189, 0.6136], ["O", 0.5162, 0.8437, 0.6135], ["O", 0.2625, 0.052, 0.8098], ["Zr", 0.7483, 0.5556, 0.5917], ["O", 0.9461, 0.7585, 0.9608], ["P", 0.7527, 0.2813, 0.7185], ["O", 0.7915, 0.7764, 0.4699], ["O", 0.5966, 0.6727, 0.883], ["O", 0.6099, 0.118, 0.4422], ["P", 0.3497, 0.3901, 0.4936], ["O", 0.6216, 0.6196, 0.4403], ["O", 0.3926, 0.3438, 0.5338], ["Zr", 0.4485, 0.4222, 0.745], ["O", 0.3824, 0.4641, 0.8795], ["Zr", 0.885, 0.8604, 0.9135], ["O", 0.9023, 0.5099, 0.5504], ["Zr", 0.0766, 0.523, 0.5234], ["O", 0.2736, 0.3516, 0.7345], ["P", 0.0316, 0.2306, 0.578], ["O", 0.3192, 0.2806, 0.4614], ["O", 0.7055, 0.3918, 0.5668], ["Zr", 0.3842, 0.8773, 0.8335], ["P", 0.3572, 0.8764, 0.497], ["O", 0.0663, 0.4494, 0.7221], ["P", 0.7585, 0.198, 0.8647], ["O", 0.9239, 0.884, 0.8445], ["O", 0.3991, 0.6747, 0.9496], ["O", 0.4884, 0.0255, 0.8265], ["O", 0.2644, 0.961, 0.9537], ["O", 0.3669, 0.5904, 0.6224], ["O", 0.8325, 0.0733, 0.8611], ["P", 0.2087, 0.095, 0.8542], ["O", 0.9145, 0.4909, 0.8458], ["O", 0.5939, 0.7981, 0.9517], ["Zr", 0.6261, 0.6262, 0.8206], ["O", 0.8485, 0.2937, 0.877], ["O", 0.041, 0.6989, 0.5106], ["P", 0.4845, 0.9839, 0.6098], ["O", 0.1297, 0.131, 0.9878], ["O", 0.4843, 0.1893, 0.7424], ["O", 0.0306, 0.6752, 0.8165], ["O", 0.1102, 0.1143, 0.5777], ["O", 0.2988, 0.6789, 0.8514], ["O", 0.991, 0.3017, 0.9525], ["Zr", 0.5972, 0.0796, 0.7838], ["P", 0.8527, 0.9811, 0.822], ["O", 0.076, 0.1113, 0.841], ["O", 0.5926, 0.5674, 0.6308], ["O", 0.7046, 0.8711, 0.8894], ["O", 0.4509, 0.4603, 0.6811], ["O", 0.9002, 0.6827, 0.8845], ["P", 0.9155, 0.6294, 0.8401], ["O", 0.2624, 0.9213, 0.528], ["P", 0.8578, 0.8854, 0.5948], ["O", 0.6586, 0.6564, 0.5481], ["O", 0.9904, 0.9617, 0.4712], ["O", 0.2323, 0.0867, 0.7126], ["O", 0.769, 0.2758, 0.4761], ["O", 0.9912, 0.871, 0.5739], ["Zr", 0.0999, 0.0793, 0.7747], ["O", 0.8724, 0.5237, 0.6401], ["O", 0.6932, 0.209, 0.8225], ["O", 0.1037, 0.5136, 0.9039], ["O", 0.8083, 0.9679, 0.9581], ["Zr", 0.9437, 0.4354, 0.9103], ["O", 0.0951, 0.9245, 0.7336], ["O", 0.1937, 0.5542, 0.573], ["Zr", 0.4267, 0.0552, 0.7058], ["O", 0.4701, 0.8614, 0.8899], ["O", 0.1223, 0.6308, 0.432], ["O", 0.2905, 0.8045, 0.7813], ["P", 0.4759, 0.5769, 0.6558], ["O", 0.4557, 0.462, 0.4688], ["O", 0.8943, 0.2012, 0.5706], ["P", 0.1474, 0.3804, 0.7536], ["O", 0.6692, 0.1767, 0.9022], ["O", 0.4094, 0.9794, 0.4669], ["O", 0.2149, 0.7574, 0.6077], ["O", 0.8008, 0.7593, 0.6049], ["O", 0.7874, 0.9081, 0.5492], ["O", 0.0567, 0.3207, 0.5409], ["Zr", 0.1757, 0.9397, 0.5919], ["O", 0.1848, 0.7682, 0.9181]]}, "structure_after_r2scan": {"lattice_angstrom": [[10.88, 0.0, 0.0], [0.0, 10.88, 0.0], [0.0, 0.0, 31.873]], "sites_fractional": [["Si", 0.0284, 0.0293, 0.4259], ["Si", 0.2336, 0.2335, 0.4228], ["Si", 0.015, 0.5214, 0.4259], ["Si", 0.224, 0.7313, 0.4221], ["Si", 0.5041, 0.0287, 0.4251], ["Si", 0.7202, 0.2243, 0.4307], ["Si", 0.5195, 0.519, 0.4269], ["Si", 0.7222, 0.7279, 0.4299], ["Si", 0.1212, 0.3778, 0.3844], ["Si", 0.3724, 0.1303, 0.3799], ["Si", 0.1227, 0.8801, 0.3826], ["Si", 0.3745, 0.6231, 0.3848], ["Si", 0.6251, 0.373, 0.3863], ["Si", 0.8698, 0.1255, 0.3873], ["Si", 0.6176, 0.8747, 0.3881], ["Si", 0.8675, 0.627, 0.3858], ["Si", 0.9955, 0.2496, 0.3424], ["Si", 0.2507, 0.9985, 0.3397], ["Si", 0.9956, 0.75, 0.3418], ["Si", 0.2501, 0.4983, 0.3414], ["Si", 0.5022, 0.2548, 0.3404], ["Si", 0.7487, 0.9969, 0.3434], ["Si", 0.4981, 0.7509, 0.3422], ["Si", 0.7497, 0.4974, 0.3421], ["Si", 0.125, 0.125, 0.2987], ["Si", 0.375, 0.375, 0.2987], ["Si", 0.125, 0.625, 0.2987], ["Si", 0.375, 0.875, 0.2987], ["Si", 0.625, 0.125, 0.2987], ["Si", 0.875, 0.375, 0.2987], ["Si", 0.625, 0.625, 0.2987], ["Si", 0.875, 0.875, 0.2987], ["Si", 0.0, 0.0, 0.256], ["Si", 0.25, 0.25, 0.256], ["Si", 0.0, 0.5, 0.256], ["Si", 0.25, 0.75, 0.256], ["Si", 0.5, 0.0, 0.256], ["Si", 0.75, 0.25, 0.256], ["Si", 0.5, 0.5, 0.256], ["Si", 0.75, 0.75, 0.256], ["Si", 0.125, 0.375, 0.2133], ["Si", 0.375, 0.125, 0.2133], ["Si", 0.125, 0.875, 0.2133], ["Si", 0.375, 0.625, 0.2133], ["Si", 0.625, 0.375, 0.2133], ["Si", 0.875, 0.125, 0.2133], ["Si", 0.625, 0.875, 0.2133], ["Si", 0.875, 0.625, 0.2133], ["Si", 0.0, 0.25, 0.1707], ["Si", 0.25, 0.0, 0.1707], ["Si", 0.0, 0.75, 0.1707], ["Si", 0.25, 0.5, 0.1707], ["Si", 0.5, 0.25, 0.1707], ["Si", 0.75, 0.0, 0.1707], ["Si", 0.5, 0.75, 0.1707], ["Si", 0.75, 0.5, 0.1707], ["Si", 0.125, 0.125, 0.128], ["Si", 0.375, 0.375, 0.128], ["Si", 0.125, 0.625, 0.128], ["Si", 0.375, 0.875, 0.128], ["Si", 0.625, 0.125, 0.128], ["Si", 0.875, 0.375, 0.128], ["Si", 0.625, 0.625, 0.128], ["Si", 0.875, 0.875, 0.128], ["Si", 0.9992, 0.9999, 0.0849], ["Si", 0.2546, 0.2473, 0.0844], ["Si", 0.9999, 0.4953, 0.0863], ["Si", 0.2536, 0.7526, 0.084], ["Si", 0.4969, 0.9993, 0.084], ["Si", 0.7527, 0.2495, 0.0849], ["Si", 0.5038, 0.4984, 0.0831], ["Si", 0.753, 0.7443, 0.0861], ["Si", 0.1269, 0.3733, 0.044], ["Si", 0.379, 0.1254, 0.0379], ["Si", 0.1216, 0.8739, 0.0418], ["Si", 0.3871, 0.6347, 0.041], ["Si", 0.6329, 0.3712, 0.0397], ["Si", 0.882, 0.1313, 0.0421], ["Si", 0.6441, 0.8863, 0.0474], ["Si", 0.8741, 0.6183, 0.044], ["Si", 0.0264, 0.2382, 0.9967], ["Si", 0.2228, 0.0219, 0.0007], ["Si", 0.0177, 0.7197, 0.0029], ["Si", 0.2339, 0.5177, 0.0044], ["Si", 0.5356, 0.2232, 0.9971], ["Si", 0.7458, 0.0184, 1.0], ["Si", 0.502, 0.6822, 0.9777], ["Si", 0.7408, 0.5144, 0.9972], ["O", 0.9734, 0.4709, 0.4722], ["O", 0.9297, 0.0385, 0.7847], ["O", 0.2452, 0.4855, 0.4872], ["Zr", 0.4462, 0.7437, 0.7445], ["O", 0.521, 0.9379, 0.7381], ["O", 0.0604, 0.3118, 0.617], ["O", 0.3104, 0.8804, 0.6964], ["O", 0.0935, 0.2571, 0.7613], ["Zr", 0.2619, 0.5764, 0.9101], ["O", 0.1538, 0.5755, 0.6456], ["O", 0.5088, 0.2673, 0.9478], ["O", 0.4913, 0.6962, 0.6838], ["P", 0.503, 0.1717, 0.9084], ["O", 0.6334, 0.1118, 0.9886], ["Zr", 0.2081, 0.6455, 0.7983], ["O", 0.1327, 0.1317, 0.4389], ["O", 0.8515, 0.9725, 0.6288], ["O", 0.5203, 0.7764, 0.8053], ["O", 0.5498, 0.0324, 0.566], ["O", 0.164, 0.4586, 0.7917], ["O", 0.5457, 0.0501, 0.6477], ["O", 0.1341, 0.9646, 0.6527], ["O", 0.4686, 0.8138, 0.5084], ["O", 0.3357, 0.5918, 0.7508], ["O", 0.7453, 0.159, 0.7344], ["Zr", 0.8587, 0.3592, 0.5236], ["O", 0.1294, 0.6233, 0.9924], ["Zr", 0.6112, 0.8377, 0.5496], ["O", 0.2624, 0.1872, 0.8814], ["O", 0.6597, 0.3758, 0.7255], ["O", 0.355, 0.0082, 0.612], ["P", 0.4606, 0.3926, 0.8485], ["O", 0.4291, 0.3648, 0.8028], ["O", 0.6172, 0.5907, 0.9848], ["O", 0.8704, 0.3158, 0.6935], ["O", 0.0523, 0.9559, 0.9213], ["O", 0.5591, 0.581, 0.7636], ["O", 0.8165, 0.4895, 0.9546], ["Zr", 0.0151, 0.4436, 0.6587], ["P", 0.5866, 0.808, 0.9054], ["O", 0.5809, 0.4663, 0.8478], ["P", 0.1903, 0.9566, 0.6962], ["O", 0.4876, 0.2687, 0.8703], ["O", 0.2786, 0.795, 0.4661], ["P", 0.1799, 0.9022, 0.9197], ["O", 0.2323, 0.9549, 0.8754], ["O", 0.2775, 0.4581, 0.9611], ["O", 0.8023, 0.6632, 0.8125], ["Zr", 0.9257, 0.8427, 0.5078], ["O", 0.7306, 0.9553, 0.8023], ["P", 0.2358, 0.6325, 0.6118], ["O", 0.5263, 0.8489, 0.6068], ["O", 0.2641, 0.0538, 0.8103], ["Zr", 0.7687, 0.5655, 0.5897], ["O", 0.9447, 0.7552, 0.961], ["P", 0.758, 0.2847, 0.7171], ["O", 0.78, 0.7852, 0.473], ["O", 0.6014, 0.6816, 0.8847], ["O", 0.6113, 0.1217, 0.4429], ["P", 0.3509, 0.3925, 0.4928], ["O", 0.621, 0.6212, 0.4425], ["O", 0.3832, 0.3513, 0.5348], ["Zr", 0.4536, 0.4328, 0.742], ["O", 0.3587, 0.4555, 0.872], ["Zr", 0.8859, 0.8589, 0.9141], ["O", 0.9281, 0.5227, 0.5528], ["Zr", 0.0923, 0.5421, 0.5216], ["O", 0.2812, 0.3563, 0.7323], ["P", 0.0483, 0.2461, 0.5737], ["O", 0.3156, 0.2807, 0.4626], ["O", 0.7251, 0.4125, 0.558], ["Zr", 0.3851, 0.8827, 0.8324], ["P", 0.3559, 0.8839, 0.4934], ["O", 0.0723, 0.45, 0.7201], ["P", 0.7434, 0.1955, 0.8635], ["O", 0.9204, 0.8878, 0.8458], ["O", 0.4033, 0.6534, 0.9426], ["O", 0.4897, 0.0269, 0.8229], ["O", 0.2637, 0.9593, 0.9542], ["O", 0.3762, 0.6068, 0.6222], ["O", 0.8361, 0.0849, 0.8582], ["P", 0.2068, 0.0958, 0.8541], ["O", 0.9128, 0.4888, 0.8462], ["O", 0.5775, 0.8012, 0.955], ["Zr", 0.6252, 0.6309, 0.8221], ["O", 0.8142, 0.3007, 0.8808], ["O", 0.047, 0.7159, 0.511], ["P", 0.4958, 0.9899, 0.6071], ["O", 0.1275, 0.1297, 0.9878], ["O", 0.4892, 0.1788, 0.7365], ["O", 0.0309, 0.673, 0.8175], ["O", 0.1274, 0.1297, 0.5753], ["O", 0.2945, 0.6797, 0.8489], ["O", 0.9846, 0.2969, 0.9529], ["Zr", 0.5975, 0.0794, 0.7792], ["P", 0.8547, 0.9851, 0.8212], ["O", 0.0755, 0.1108, 0.8397], ["O", 0.6037, 0.5735, 0.6284], ["O", 0.7015, 0.8809, 0.8954], ["O", 0.4584, 0.4707, 0.6789], ["O", 0.8979, 0.6827, 0.8845], ["P", 0.915, 0.6273, 0.8405], ["O", 0.275, 0.9309, 0.5286], ["P", 0.8747, 0.8834, 0.5956], ["O", 0.6709, 0.6765, 0.5513], ["O", 0.9845, 0.9697, 0.4702], ["O", 0.2399, 0.0871, 0.711], ["O", 0.7799, 0.2786, 0.4729], ["O", 0.0042, 0.8988, 0.5712], ["Zr", 0.1049, 0.0798, 0.773], ["O", 0.8718, 0.5205, 0.6423], ["O", 0.6826, 0.2101, 0.8209], ["O", 0.0926, 0.5113, 0.9058], ["O", 0.8176, 0.9695, 0.9601], ["Zr", 0.9338, 0.4297, 0.9113], ["O", 0.0979, 0.9274, 0.7311], ["O", 0.2114, 0.5695, 0.5703], ["Zr", 0.4336, 0.0488, 0.6991], ["O", 0.4682, 0.8667, 0.8898], ["O", 0.1167, 0.6329, 0.4351], ["O", 0.295, 0.8105, 0.7798], ["P", 0.4887, 0.5867, 0.6536], ["O", 0.4644, 0.4535, 0.469], ["O", 0.9122, 0.2176, 0.5641], ["P", 0.1552, 0.3829, 0.7516], ["O", 0.6525, 0.1487, 0.8982], ["O", 0.4062, 0.9887, 0.4646], ["O", 0.2225, 0.7708, 0.6067], ["O", 0.8575, 0.7463, 0.6029], ["O", 0.7924, 0.9076, 0.5528], ["O", 0.0807, 0.3364, 0.538], ["Zr", 0.1855, 0.9533, 0.5893], ["O", 0.1881, 0.7665, 0.9181]]}, "definitions": "The barrier for holes is the channel's valence edge less the insulator's, and that for electrons is the insulator's conduction edge less the channel's. By our own rule, the glass's valence edge passes over one filled level for every 20 anions, which in oxides usually puts it 0.2 to 0.7 eV under the highest, and with nitrogen can put it further. Its conduction edge passes over up to as many empty levels that are spread over fewer than ten atoms.", "run_times": ["r²SCAN and HSE06 on the channel's crystal in our DFT code (8 atoms): 26 s on 16 vCPUs (Intel Xeon).", "melt, quench and vibrations of the glass with PET-MAD, 6 runs (104 atoms): 822 to 900 s each on 4 vCPUs (Intel Xeon).", "r²SCAN relaxation of the glass in our DFT code, 6 runs (104 atoms): 122 to 902 s each on 16 vCPUs (AMD EPYC, Intel Xeon).", "levels of the glass in our DFT code, once with HSE06 and twice with dielectric-dependent PBE0, 6 runs (104 atoms): 188 to 591 s each on 16 vCPUs (AMD EPYC, Intel Xeon).", "melt and quench of the insulator on the channel with PET-MAD, 10 runs (221 atoms): 608 to 1,240 s each on 16 vCPUs (AMD EPYC, Intel Xeon).", "r²SCAN relaxation of the stack in our DFT code, 10 runs (221 atoms): 130 to 341 s each on 16 vCPUs (AMD EPYC, Intel Xeon)."]}